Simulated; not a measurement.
{"series": "Core levels after adsorption of the compounds M(acac)3 on hydroxylated α-Al₂O₃(0001), with 15.3 bridging OH per nm²", "what_changes": "the central atom M", "about": "These values are gathered from the members' own records, and the series may have further members that aren't given here. A pair of members is compared in the methods that have both. The methods disagree on it if two put it in opposite orders, each by more than any stated margin, and it's otherwise too close to tell if one is within that margin. Signs are counted likewise. A percentage is null where the mean size is within the margin. Agreement between methods doesn't show that they're right.", "quantities": [{"quantity": "shift of the named atom's line from the free molecule's, in eV", "methods_and_checks": ["Plane-wave PAW DFT in VASP 6.6.1, as the difference of total energies with and without a core hole, corrected on a surface for the hole's periodic images. Each functional takes the same structure, which r²SCAN+rVV10 in our DFT code relaxed, mostly from a learned potential's proposal. Each element's binding energies are tied to one measured line, so the functionals' agreement on their size shows little, and it's their changes between members that test them. The runs have a frozen core, and on our test molecules r²SCAN's 2p shifts of Al, Si, P and S were on average 6 to 7% larger than all-electron PySCF's, by up to 0.6 eV, and some metals' were off by as large a share or more. A small shift whose initial- and final-state parts nearly cancel can be off by a larger one. A member with unlike atoms of an element gives the sort that its note names. Unless the quantity names an element, that atom can be of another element from one member to the next, as the one that binds comes first. Outside metals each face has its own zero, its vacuum level, so a change of binding energy between faces includes that of their potentials, and spectra wouldn't show it as it stands. Members can differ in their site and coverage, and their own records have the known errors."], "members": [{"member": "In(acac)3", "note": "3d5/2 of In in In(acac)3, bonded to 6 O, and to O of the surface; counted from free In(acac)3's In bonded to 6 O; its sort is unchecked against measurements", "r²SCAN": -0.25, "HSE06": -0.26, "PBEsol": -0.38}, {"member": "Ir(acac)3", "note": "4f7/2 of Ir in Ir(acac)3 (which has no bond to the surface), bonded to 6 O; counted from free Ir(acac)3's Ir bonded to 6 O; its own record has a doubt; its sort is unchecked against measurements", "r²SCAN": -0.46, "HSE06": -0.44, "PBEsol": -0.51}], "agreement": {"margin": 0.1, "all methods": {"on_each_member's_sign": {"agree": 2, "disagree": 0}, "on_each_pair's_order": {"agree": 1, "disagree": 0}}, "HSE06 against r²SCAN": {"on_each_member's_sign": {"agree": 2, "disagree": 0}, "on_each_pair's_order": {"agree": 1, "disagree": 0}, "mean_difference": 0.005, "mean_absolute_difference_as_percent_of_the_mean_size": 4.2, "mean_absolute_difference_in_changes_between_members_as_percent_of_their_mean_size": 14.3}, "PBEsol against r²SCAN": {"on_each_member's_sign": {"agree": 2, "disagree": 0}, "on_each_pair's_order": {"agree": 1, "disagree": 0}, "mean_difference": -0.09, "mean_absolute_difference_as_percent_of_the_mean_size": 25.4, "mean_absolute_difference_in_changes_between_members_as_percent_of_their_mean_size": 38.1}}}, {"quantity": "O 1s binding energy from the clean face's vacuum level, in eV", "methods_and_checks": ["Plane-wave PAW DFT in VASP 6.6.1, as the difference of total energies with and without a core hole, corrected on a surface for the hole's periodic images. Each functional takes the same structure, which r²SCAN+rVV10 in our DFT code relaxed, mostly from a learned potential's proposal. Each element's binding energies are tied to one measured line, so the functionals' agreement on their size shows little, and it's their changes between members that test them. The runs have a frozen core, and on our test molecules r²SCAN's 2p shifts of Al, Si, P and S were on average 6 to 7% larger than all-electron PySCF's, by up to 0.6 eV, and some metals' were off by as large a share or more. A small shift whose initial- and final-state parts nearly cancel can be off by a larger one. A member with unlike atoms of an element gives the sort that its note names. Unless the quantity names an element, that atom can be of another element from one member to the next, as the one that binds comes first. Outside metals each face has its own zero, its vacuum level, so a change of binding energy between faces includes that of their potentials, and spectra wouldn't show it as it stands. Members can differ in their site and coverage, and their own records have the known errors."], "members": [{"member": "In(acac)3", "note": "1s of O in In(acac)3, bonded to C and In; its sort is unchecked against measurements", "r²SCAN": 535.88, "HSE06": 535.8, "PBEsol": 535.94}, {"member": "Ir(acac)3", "note": "1s of O in Ir(acac)3 (which has no bond to the surface), bonded to C and Ir; its own record has a doubt; its sort is unchecked against measurements", "r²SCAN": 536.51, "HSE06": 536.49, "PBEsol": 536.62}], "agreement": {"margin": 0.1, "all methods": {"on_each_member's_sign": {"agree": 2, "disagree": 0}, "on_each_pair's_order": {"agree": 1, "disagree": 0}}, "HSE06 against r²SCAN": {"on_each_member's_sign": {"agree": 2, "disagree": 0}, "on_each_pair's_order": {"agree": 1, "disagree": 0}, "mean_difference": -0.05, "mean_absolute_difference_as_percent_of_the_mean_size": 0.0, "mean_absolute_difference_in_changes_between_members_as_percent_of_their_mean_size": 9.5}, "PBEsol against r²SCAN": {"on_each_member's_sign": {"agree": 2, "disagree": 0}, "on_each_pair's_order": {"agree": 1, "disagree": 0}, "mean_difference": 0.085, "mean_absolute_difference_as_percent_of_the_mean_size": 0.0, "mean_absolute_difference_in_changes_between_members_as_percent_of_their_mean_size": 7.9}}}, {"quantity": "C 1s binding energy from the clean face's vacuum level, in eV", "methods_and_checks": ["Plane-wave PAW DFT in VASP 6.6.1, as the difference of total energies with and without a core hole, corrected on a surface for the hole's periodic images. Each functional takes the same structure, which r²SCAN+rVV10 in our DFT code relaxed, mostly from a learned potential's proposal. Each element's binding energies are tied to one measured line, so the functionals' agreement on their size shows little, and it's their changes between members that test them. The runs have a frozen core, and on our test molecules r²SCAN's 2p shifts of Al, Si, P and S were on average 6 to 7% larger than all-electron PySCF's, by up to 0.6 eV, and some metals' were off by as large a share or more. A small shift whose initial- and final-state parts nearly cancel can be off by a larger one. A member with unlike atoms of an element gives the sort that its note names. Unless the quantity names an element, that atom can be of another element from one member to the next, as the one that binds comes first. Outside metals each face has its own zero, its vacuum level, so a change of binding energy between faces includes that of their potentials, and spectra wouldn't show it as it stands. Members can differ in their site and coverage, and their own records have the known errors."], "members": [{"member": "In(acac)3", "note": "1s of C in In(acac)3, bonded to O and 2 C; its own record has a doubt; its sort is unchecked against measurements. Its energy was slow to settle, probably as electrons drifted into a level that the hole pulls down, so every functional's value may include some or all of that transfer.", "HSE06": 291.57, "PBEsol": 291.3}, {"member": "Ir(acac)3", "note": "1s of C in Ir(acac)3 (which has no bond to the surface), bonded to O and 2 C; its own record has a doubt; its sort is unchecked against measurements", "r²SCAN": 291.06, "HSE06": 291.37, "PBEsol": 290.96}]}]}